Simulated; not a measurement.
{"formula": "Ta2VB2", "space_group": "P4/mbm", "property": "plasma frequency and Fermi velocity", "method": {"name": "r²SCAN", "program": "The DFT code and BoltzTraP2 26.3.1", "known_error": "In our tests on 28 metals, its plasma frequencies missed the measured ones by 13% in the median and were mostly too high, most of all in the magnets Fe and FeSn, at 1.7 and 2.6 times the measured."}, "notes": ["BoltzTraP2 interpolated the bands from 180 irreducible k-points. The sums over the Fermi surface are at 300 K, without spin–orbit coupling. The plasma frequency is Drude's, unscreened. All electrons are taken to have one mean free path λ, which isn't calculated. Correlations that make electrons heavier are left out."], "structure": {"cell": {"a": 5.993, "c": 3.237}, "sites": [["Ta", "4g", 0.1805, 0.6805, 0], ["V", "2b", 0, 0, 0.5], ["B", "4h", 0.3902, 0.8902, 0.5]], "relaxed_in": "r²SCAN", "starting_structure": "a calculated one from the Open Quantum Materials Database"}, "values": {"plasma_frequency_eV": 4.26, "rms_fermi_velocity_1e5_m_per_s": 5.24, "resistivity_times_mean_free_path_1e-16_ohm_m2": 15.2, "lowest_plasma_frequency_eV": 4.03, "highest_plasma_frequency_eV": 4.69, "resistivity_times_mean_free_path_along_best_axis_1e-16_ohm_m2": 12.9, "resistivity_times_mean_free_path_along_worst_axis_1e-16_ohm_m2": 16.6}, "ground_state": {"method": "r²SCAN", "program": "dft", "energy_above_hull_meV_per_atom": 0, "magnetic_order": "none"}, "notes_on_the_results": {"notes": ["The plasma frequency is 4.03 eV in the ab plane and 4.69 along c, with a root mean square of 4.26. On their own k-mesh, these sums have 0.29 states per eV and atom at the Fermi level.", "The resistivity times λ is 16.6 × 10⁻¹⁶ Ω m² in the ab plane and 12.9 along c, with a harmonic mean of 15.2."]}, "run_times": {"this_property": ["r²SCAN single point with band energies (10 atoms, 384 k-points, bands at 80 k-points): 14 s on 4 vCPUs (AMD EPYC).", "r²SCAN single point with band energies, 2 runs (10 atoms, 384 k-points): 7 s (bands at 180 k-points) and 8 s (bands at 320 k-points) on 16 vCPUs (AMD EPYC).", "BoltzTraP2, band interpolation and Boltzmann transport, 2 runs (10 atoms, 6 bands): 4 s (80 irreducible k-points) and 5 s (180 irreducible k-points) on 4 vCPUs (Intel Xeon).", "Together these used 5.5 vCPU-minutes."]}}